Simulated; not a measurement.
{"formula": "Cs3PmBi2Te6", "space_group": "C2/m", "property": "effective masses", "method": {"name": "r²SCAN+rVV10 without spin–orbit coupling or phonons, as the bare bands' conductivity masses, averaged over each edge's carriers at 300 K", "program": "Our DFT code and BoltzTraP2 26.3.1", "known_error": "Without spin–orbit coupling, masses in compounds of Tl, Pb, Bi, Po or At can be far off, and in our tests on two lead chalcogenides were about four times the measured ones or more."}, "notes": ["A carrier's mass is the harmonic mean over directions.", "The distance to the next band is the least at one k-point, among the states within 0.1 eV of the edge.", "Spin–orbit coupling on its heavy atoms can change the masses markedly.", "Real 4f levels, which are left out, can lie within the gap, and then take the place of a band edge.", "Coordinates of k are in the reciprocal axes of the conventional cell.", "The remaining notes are on the crystal's structure and ground state.", "Pm is calculated as trivalent, with its 4f electrons held in the core, so their moment and levels are left out. Its PAW file is pslibrary's, regenerated with an added f projector that was set by agreement with VASP.", "Without spin–orbit coupling, the gap in r²SCAN+rVV10 of a compound of Pb, Bi or Po can be far wider than the real one, as it is in PbTe and Bi₂Te₃.", "With spin–orbit coupling a gap in r²SCAN+rVV10 is usually too narrow, so it needn't be nearer the real one than the gap without.", "The ground state's values with spin–orbit coupling are our DFT code's without it, plus the changes that VASP finds in r²SCAN, since our DFT code can't add it with our PAW files that hold 4f electrons in the core."], "caution": "The crystal's structure or ground state is in some doubt; see the notes after the results.", "values": {"electron_mass_mₑ": 0.51, "electron_masses_by_direction_mₑ": {"at 2° from a": 0.32, "along b": 0.38, "at 2° from the normal to the ab plane": 4.4}, "electron_density_of_states_mass_mₑ": 0.76, "effective_density_of_conduction_states_at_300_K_per_cm3": 1.7e+19, "conduction_bottom_at": "zone-boundary point k = (0, 0, 0.5)", "distance_to_the_next_conduction_band_eV": 0.34, "hole_mass_mₑ": 1.2, "hole_masses_by_direction_mₑ": {"along b": 0.85, "at 2° from a": 0.88, "at 2° from the normal to the ab plane": 4.9}, "hole_density_of_states_mass_mₑ": 4.0, "effective_density_of_valence_states_at_300_K_per_cm3": 2e+20, "valence_top_at": "zone-boundary point k = (0, 1, 0.5)", "distance_to_the_next_valence_band_eV": 0.0}, "structure": {"cell": {"a": 7.965, "b": 13.796, "c": 9.251, "beta": 106.68}, "sites": [["Cs", "2a", 0, 0, 0], ["Cs", "4g", 0, 0.3342, 0], ["Pm", "2d", 0, 0.5, 0.5], ["Bi", "4h", 0, 0.1667, 0.5], ["Te", "4i", 0.2297, 0, 0.6944], ["Te", "8j", 0.2326, 0.3325, 0.695]], "relaxed_in": "r²SCAN+rVV10", "starting_structure": "a calculated one from the Alexandria database"}, "ground_state": {"method": "r²SCAN+rVV10", "program": "our DFT code", "energy_above_hull_meV_per_atom": 5, "magnetic_order_without_4f_moments": "none"}, "notes_on_the_results": {"notes": ["The remaining notes are on the crystal's structure and ground state.", "The ground state's band edges weren't searched for again with spin–orbit coupling, so its gap with that may be too wide."]}, "run_times": {"this_property": ["Our DFT code, r²SCAN+rVV10 single point with band energies, 6 runs (12 atoms, 3×3×3 k-mesh): from 10 s (bands at 38 k-points) to 50 s (bands at 320 k-points) on 16 vCPUs, summing to 3.1 min.", "BoltzTraP2, band interpolation and Boltzmann transport (12 atoms, 9 bands, 788 irreducible k-points): 24 s on 4 vCPUs (AMD EPYC).", "Together these used 51 vCPU-minutes."]}}